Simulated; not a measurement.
{"conductor": "NiSi (MnP type)", "space_group": "Pnma (62)", "shape": "a free-standing (010) film", "atoms_in_the_bare_cut's_repeat": "Ni16Si16", "nominal_thickness_nm_at_r²SCAN's_lattice": 1.34, "series": ["The (010) films of NiSi (MnP type)"], "about": "The ballistic conductance counts the channels that are open along the current, with the atoms at rest. It's the most that this perfect periodic structure could pass, with ideal contacts, and isn't a resistivity: a real line conducts far less once it's longer than a mean free path, and roughness can scatter its surface's states most.", "method": "Plane-wave PAW DFT in VASP, in r²SCAN, PBEsol and RPBE, at 450 eV, with the datasets Si and Ni, about 15 Å of vacuum and no dipole correction. The structure is r²SCAN's, and in PBEsol and RPBE it's scaled evenly to that method's own bulk volume, without being relaxed again. The self-consistent run, which gives the work function, has a Gaussian smearing of 0.06 eV, and k-points that span 60 Å or more. In its fixed potential we took the bands and their slopes at 81 k-points in r²SCAN. Our own script then continued each level linearly across its cell of that mesh, found the chemical potential at 300 K, and averaged the number of open channels over the electrons' energies. The bulk's values are calculated likewise, along the same direction. The nominal thickness is that of a layer that holds the conductor's atoms at the bulk's mean volume for an atom. The excess energy is at 0 K, over as much of the bulk crystal as its atoms make. 1 fΩ m² is 10⁻¹⁵ Ω m², and one quantum is 77.5 µS.", "structure_found_by": "It's a flat cut through the crystal. It keeps r²SCAN's bulk lattice along its plane, in the shortest repeat. PBEsol relaxed all its atoms, both as cut and from a shaken start with no symmetry. The shaken one ended no lower, to within 9 meV, so r²SCAN then relaxed the other. Longer repeats and other packings weren't searched, so it needn't be the lowest form, and a real film might reconstruct or break up. r²SCAN's relaxation has 0.1 eV of smearing, and k-points that span 40 Å or more. With those it also tried a start with parallel moments and one with mixed signs. No moment of 0.1 μB stayed that lowers the cell by 3 meV, so the final runs start with no spin.", "tests": "Our sums gave free electrons' exact conductance within 1% in one, two and three dimensions, but they can miscount at a node or a small gap, usually upwards, unless the mesh there is very fine. Several metals' bulk conductances are within about 1% of those that a second code, our DFT code, gave by another method, and CoSi's and CuAl2's within 3%. A finer mesh moved most tested bulks' by at most about 1%. In seven films, of Cu, Ru, Mo, NiAl, MoP, CoSi and NbAs, a cutoff of 600 eV, 5 Å more vacuum, denser k-points or a finer mesh for the bands moved r²SCAN's conductance by at most 1.1%, its excess energy by 0.4% and its work function by 0.03 eV (0.7%). ", "lab_check": "The conductance hasn't been checked against measurements. The work functions missed our check, on 24 clean faces of ten elements, in films of 1.5 nm or more, against Derry, Kern and Worth's recommended values (as arXiv:1902.07811 quotes them). On average r²SCAN's were 0.28 eV (5.9%) off, PBEsol's 0.20 eV (4.2%) and RPBE's 0.41 eV (8.7%), mostly too low, where our mark was 5%. Their changes between faces were 38 to 43% off, against a mark of 35%, though about 89% had the right sign.", "results": {"r²SCAN": {"ballistic_conductance_along": {"[100]": {"in_quanta_of_2e2_over_h_per_nm_of_width": 10.3, "per_area_of_the_cross_section_per_fOhm_m2": 0.598, "the_bulk's_per_fOhm_m2": 0.647, "over_the_bulk's": 0.924, "quanta_with_the_chemical_potential_shifted_by_eV": {"-0.2": 8.25, "-0.1": 9.2, "+0.1": 10.9, "+0.2": 10.7}, "conductivity_over_the_bulk's_if_all_states_had_one_lifetime": 0.656}, "[001]": {"in_quanta_of_2e2_over_h_per_nm_of_width": 8.5, "per_area_of_the_cross_section_per_fOhm_m2": 0.493, "the_bulk's_per_fOhm_m2": 0.502, "over_the_bulk's": 0.981, "quanta_with_the_chemical_potential_shifted_by_eV": {"-0.2": 6.69, "-0.1": 8.34, "+0.1": 7.87, "+0.2": 7.57}, "conductivity_over_the_bulk's_if_all_states_had_one_lifetime": 0.66}}, "density_of_states_at_the_chemical_potential_per_eV_and_atom_of_the_conductor": 0.317, "the_bulk's_density_of_states": 0.248, "work_function_eV": 4.84, "excess_energy_eV_per_atom": 0.224, "excess_energy_per_nominal_surface_J_m2": 2.02}, "PBEsol": {"lengths_scaled_by": 0.9976, "ballistic_conductance_along": {"[100]": {"in_quanta_of_2e2_over_h_per_nm_of_width": 10.3, "per_area_of_the_cross_section_per_fOhm_m2": 0.601, "the_bulk's_per_fOhm_m2": 0.654, "over_the_bulk's": 0.919, "quanta_with_the_chemical_potential_shifted_by_eV": {"-0.2": 8.38, "-0.1": 9.22, "+0.1": 10.8, "+0.2": 10.7}, "conductivity_over_the_bulk's_if_all_states_had_one_lifetime": 0.651}, "[001]": {"in_quanta_of_2e2_over_h_per_nm_of_width": 8.5, "per_area_of_the_cross_section_per_fOhm_m2": 0.495, "the_bulk's_per_fOhm_m2": 0.511, "over_the_bulk's": 0.967, "quanta_with_the_chemical_potential_shifted_by_eV": {"-0.2": 6.67, "-0.1": 8.19, "+0.1": 7.9, "+0.2": 7.86}, "conductivity_over_the_bulk's_if_all_states_had_one_lifetime": 0.652}}, "density_of_states_at_the_chemical_potential_per_eV_and_atom_of_the_conductor": 0.331, "the_bulk's_density_of_states": 0.258, "work_function_eV": 4.83, "excess_energy_eV_per_atom": 0.237, "excess_energy_per_nominal_surface_J_m2": 2.14}, "RPBE": {"lengths_scaled_by": 1.0158, "ballistic_conductance_along": {"[100]": {"in_quanta_of_2e2_over_h_per_nm_of_width": 10.3, "per_area_of_the_cross_section_per_fOhm_m2": 0.587, "the_bulk's_per_fOhm_m2": 0.637, "over_the_bulk's": 0.92, "quanta_with_the_chemical_potential_shifted_by_eV": {"-0.2": 8.15, "-0.1": 8.74, "+0.1": 10.6, "+0.2": 10.4}, "conductivity_over_the_bulk's_if_all_states_had_one_lifetime": 0.634}, "[001]": {"in_quanta_of_2e2_over_h_per_nm_of_width": 7.73, "per_area_of_the_cross_section_per_fOhm_m2": 0.441, "the_bulk's_per_fOhm_m2": 0.49, "over_the_bulk's": 0.901, "quanta_with_the_chemical_potential_shifted_by_eV": {"-0.2": 6.55, "-0.1": 7.52, "+0.1": 7.66, "+0.2": 7.33}, "conductivity_over_the_bulk's_if_all_states_had_one_lifetime": 0.536}}, "density_of_states_at_the_chemical_potential_per_eV_and_atom_of_the_conductor": 0.366, "the_bulk's_density_of_states": 0.276, "work_function_eV": 4.64, "excess_energy_eV_per_atom": 0.188, "excess_energy_per_nominal_surface_J_m2": 1.64}}, "agreement_on_the_conductance_per_area": {"[100]": {"range_across_methods_as_percent_of_their_mean": 2, "it_is": "below the bulk's in every method"}, "[001]": {"range_across_methods_as_percent_of_their_mean": 11, "it_is": "within 3% of the bulk's in at least one method"}}, "inside_the_film": {"about": "In r²SCAN. The shares of the conductance along [100] weigh each state by its projections on the atoms' spheres, which favour d orbitals.", "layers": 8, "spacings_of_the_top_layers_in_the_bulk_and_here_A": [[1.669, 1.569], [1.669, 1.671], [1.669, 1.658]], "percent_of_the_conductance_by_layer_from_the_top": [["Ni2Si2", 16.5], ["Ni2Si2", 11.8], ["Ni2Si2", 10.9], ["Ni2Si2", 10.8], ["Ni2Si2", 10.8], ["Ni2Si2", 10.9], ["Ni2Si2", 11.8], ["Ni2Si2", 16.5]]}, "structure_in_r²SCAN": {"repeat_A": [[5.1166, 0.0, 0.0], [0.0, 5.5713, 0.0]], "currents'_directions": {"[100]": [1.0, 0.0, 0.0], "[001]": [0.0, -1.0, 0.0]}, "atoms_A": [["Si", 4.228, 0.382, 7.59], ["Si", 1.669, -3.168, 7.59], ["Ni", 5.056, -1.731, 7.665], ["Ni", 2.498, -1.055, 7.665], ["Si", 3.494, -2.326, 9.191], ["Si", 0.936, -0.46, 9.191], ["Ni", 2.6, 1.066, 9.201], ["Ni", 0.041, -3.852, 9.201], ["Si", 4.202, 0.457, 10.853], ["Si", 1.644, -3.243, 10.853], ["Ni", 5.08, -1.733, 10.88], ["Ni", 2.522, -1.052, 10.88], ["Si", 3.473, -2.335, 12.523], ["Si", 0.915, -0.451, 12.523], ["Ni", 2.603, 1.053, 12.526], ["Ni", 0.045, -3.839, 12.526], ["Si", 4.201, 0.451, 14.177], ["Si", 1.643, -3.236, 14.177], ["Ni", 5.072, -1.732, 14.174], ["Ni", 2.513, -1.053, 14.174], ["Si", 3.472, -2.328, 15.847], ["Si", 0.914, -0.457, 15.847], ["Ni", 2.595, 1.052, 15.82], ["Ni", 0.037, -3.838, 15.82], ["Si", 4.181, 0.46, 17.509], ["Si", 1.622, -3.245, 17.509], ["Ni", 5.075, -1.72, 17.499], ["Ni", 2.517, -1.066, 17.499], ["Si", 3.447, -2.404, 19.11], ["Si", 0.889, -0.382, 19.11], ["Ni", 2.618, 1.055, 19.035], ["Ni", 0.06, -3.841, 19.035]]}, "run_times": ["r²SCAN relaxation of a bulk crystal, in VASP, 2 runs (8 atoms): 88 to 351 s each on 16 vCPUs (AMD EPYC).", "r²SCAN bands of a bulk crystal, in VASP (8 atoms): 718 s on 32 vCPUs (AMD EPYC).", "PBEsol relaxation of a bulk crystal, in VASP, which ended unfinished (8 atoms): 273 s on 16 vCPUs (AMD EPYC).", "PBEsol relaxation of a bulk crystal, in VASP (8 atoms): 122 s on 16 vCPUs (AMD EPYC).", "PBEsol bands of a bulk crystal, in VASP (8 atoms): 364 s on 32 vCPUs (AMD EPYC).", "RPBE relaxation of a bulk crystal, in VASP, which ended unfinished (8 atoms): 314 s on 16 vCPUs (AMD EPYC).", "RPBE relaxation of a bulk crystal, in VASP (8 atoms): 87 s on 16 vCPUs (AMD EPYC).", "RPBE bands of a bulk crystal, in VASP (8 atoms): 421 s on 32 vCPUs (AMD EPYC).", "PBEsol relaxation of a film, in VASP, 2 runs (32 atoms): 502 to 1,663 s each on 32 vCPUs (AMD EPYC, Intel Xeon).", "r²SCAN relaxation of a film, in VASP (32 atoms): 888 s on 32 vCPUs (AMD EPYC).", "r²SCAN single point of a film, in VASP, 2 runs (32 atoms): 929 to 2,685 s each on 32 vCPUs (AMD EPYC).", "r²SCAN bands of a film, in VASP (32 atoms): 2,201 s on 32 vCPUs (Intel Xeon).", "r²SCAN single point of a bulk crystal, in VASP (8 atoms): 231 s on 16 vCPUs (AMD EPYC).", "PBEsol bands of a film, in VASP (32 atoms): 1,254 s on 32 vCPUs (AMD EPYC).", "PBEsol single point of a bulk crystal, in VASP (8 atoms): 307 s on 16 vCPUs (AMD EPYC).", "RPBE bands of a film, in VASP (32 atoms): 1,523 s on 32 vCPUs (AMD EPYC).", "RPBE single point of a bulk crystal, in VASP (8 atoms): 152 s on 16 vCPUs (AMD EPYC)."]}